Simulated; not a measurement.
{"formula": "BaCa4Te5", "space_group": "C2/m", "property": "effective masses", "method": {"name": "r²SCAN+rVV10 without spin–orbit coupling or phonons, as the bare bands' conductivity masses, averaged over each edge's carriers at 300 K", "program": "The DFT code and BoltzTraP2 26.3.1", "known_error": "In our tests against HSE06 with spin–orbit coupling, r²SCAN's mean masses were 8% off for the electrons of 12 semiconductors and 13% off for the holes of nine, which were mostly too light."}, "notes": ["A carrier's mass is the harmonic mean over directions.", "The distance to the next band is the least at one k-point, among the states within 0.1 eV of the edge.", "Spin–orbit coupling on its heavy atoms can change the masses markedly.", "Coordinates of k are in the reciprocal axes of the conventional cell.", "The remaining notes are on the crystal's structure and ground state.", "The gap in r²SCAN+rVV10 is typically 20 to 30% too narrow, by our tests.", "With spin–orbit coupling a gap in r²SCAN+rVV10 is usually too narrow, so it needn't be nearer the real one than the gap without."], "values": {"electron_mass_mₑ": 0.38, "electron_masses_by_direction_mₑ": {"at 21° from [101]": 0.47, "across that direction": 0.34}, "electron_density_of_states_mass_mₑ": 0.74, "effective_density_of_conduction_states_at_300_K_per_cm3": 1.6e+19, "conduction_bottom_at": "zone-boundary point k = (1, 0, 0)", "distance_to_the_next_conduction_band_eV": 0.95, "hole_mass_mₑ": 0.63, "hole_masses_by_direction_mₑ": {"normal to the ab plane": 0.6, "along a": 0.64, "along b": 0.66}, "hole_density_of_states_mass_mₑ": 0.94, "effective_density_of_valence_states_at_300_K_per_cm3": 2.3e+19, "valence_top_at": "Γ", "distance_to_the_next_valence_band_eV": 0.0}, "structure": {"cell": {"a": 15.209, "b": 4.579, "c": 11.258, "beta": 119.51}, "sites": [["Ba", "2a", 0, 0, 0], ["Ca", "4i", 0.2017, 0, 0.7928], ["Ca", "4i", 0.4038, 0, 0.6006], ["Te", "2c", 0, 0, 0.5], ["Te", "4i", 0.2057, 0, 0.3143], ["Te", "4i", 0.3903, 0, 0.1091]], "relaxed_in": "r²SCAN+rVV10", "starting_structure": "a calculated one from the Alexandria database"}, "ground_state": {"method": "r²SCAN+rVV10", "program": "dft", "energy_above_hull_meV_per_atom": 26, "magnetic_order": "none"}, "run_times": {"this_property": ["r²SCAN+rVV10 single point with band energies, 6 runs (10 atoms, 30 k-points): from 9 s (bands at 43 k-points) to 21 s (bands at 320 k-points) on 16 vCPUs (AMD EPYC), summing to 1.7 min.", "BoltzTraP2, band interpolation and Boltzmann transport (10 atoms, 5 bands, 793 irreducible k-points): 20 s on 4 vCPUs (Intel Xeon).", "Together these used 29 vCPU-minutes."]}}